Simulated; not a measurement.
{"material": "amorphous In₇₆Ga₂₄ oxide", "family": "amorphous oxide semiconductors", "design": {"base": "In", "second": "Ga", "second_percent": 24, "third": null, "third_percent": 0, "fourth": null, "fourth_percent": 0}, "nominal_atomic_percent": {"Ga": 9.6, "In": 30.4, "O": 60.0}, "method": "One cell of this glass, which learned potentials quenched from the melt and DFT then relaxed. One cell's values scatter about the glass's. Springs kept the hot anions from pairing. So fast a quench leaves more disorder than a real glass has, and the composition may really crystallise or unmix. VASP then calculated the cells in r²SCAN+rVV10 at one k-point, without spin. A cell counts as relaxed if no force is over 0.15 eV/Å. A learned potential proposes how the ions follow a strain or a field, and directions in which it slides are pinned. That can leave one cell's modulus a fifth too high. The moduli are Voigt's averages, an upper bound. Neighbours are counted within 1.32 times the cation's usual distance to its three nearest anions, and their means are over the cations. The mean bond length averages each kind of bond's median. The formation energy is from the elements' crystals and molecules, whose runs had their own cutoff and k-meshes, with no correction. The electrons' responses are plain r²SCAN's. ε∞ is from our DFT code, by perturbation theory on a 3×3×3 mesh, with the cells as VASP had relaxed them. The ions' part of κ is VASP's, with Born charges from a finite field at one k-point. The spectrum is VASP's, of independent electrons on a 3×3×3 mesh, with the empty bands raised by HSE06's shift. Tauc's line is fitted where α is 30,000 to 200,000 per cm, and no gap is given where it ends well below the cells' lowest transitions. The index is at 633 nm, from our DFT code's ε∞, with that spectrum's dispersion.", "check_against_measurements": {"summary": "Against measurements on dense films and bulk glasses of oxides and oxynitrides, this method's mean error, and its root-mean-square error in a change, were: density 1% low and 5% (45 cases); Young's modulus 18% low and 21% (29 cases); index 1% high and 3% (34 cases); dielectric constant κ 3% low and 37% (76 cases); Tauc gap 13% low and 23% (31 cases, and 1 with no value). Over amorphous materials of all sorts, they were 1% high and 2% for 50 bond lengths, and 1% high and 13% for 53 coordination numbers. No formation energy or thermal conductivity was compared. Those cases had ε∞ from VASP's finite field at one k-point, so the index and κ with our DFT code's ε∞ haven't been compared with measurements.", "properties": {"density": {"bar": "met", "least_change_taken_as_resolved": "12%"}, "Young's modulus": {"bar": "missed, with an error in a change of 21% (23% among films), against a bar of 11% and 64% for predicting no change", "least_change_taken_as_resolved": "26%"}, "refractive index": {"bar": "missed, with an error in a change of 4.1% among films, against a bar of 3.5% and 19% for predicting no change", "least_change_taken_as_resolved": "7%"}, "dielectric constant κ": {"bar": "missed, with an error in a change of 37% (45% among films), against a bar of 15% and 90% for predicting no change", "least_change_taken_as_resolved": "57%"}, "mean bond length": {"bar": "missed, with an error in a change of 2.7% among films, against a bar of 2% and 22% for predicting no change", "least_change_taken_as_resolved": "4%"}, "mean coordination number": {"bar": "missed, with an error in a change of 13% (15% among films), against a bar of 10% and 69% for predicting no change", "least_change_taken_as_resolved": "17%"}}}, "atoms_in_the_cell": {"Ga": 10, "In": 30, "O": 60}, "density_g_per_cm3": 6.283, "youngs_modulus_gpa": 104.818, "mean_coordination": 5.125, "mean_bond_length_angstrom": 2.083, "formation_energy_ev_per_atom": -1.814, "static_dielectric_constant": 13.593, "refractive_index": 2.111, "bulk_modulus_gpa": 94.479, "shear_modulus_gpa": 39.852, "electronic_dielectric_constant": 4.199, "hse06_gap_between_levels_at_gamma_ev": 2.317, "failures": [], "structure_from_the_learned_potential": {"cubic_cell_side_angstrom": 11.082, "positions_angstrom": {"Ga": [[3.014, 7.191, 0.032], [6.597, 3.098, 4.122], [1.962, 5.4, 5.06], [9.219, 4.365, 4.846], [3.58, 10.775, 6.445], [3.269, 7.729, 3.211], [1.266, 1.1, 7.975], [7.631, 0.12, 3.28], [10.195, 4.081, 10.807], [9.738, 1.002, 6.027]], "In": [[1.788, 1.319, 0.696], [8.47, 4.873, 1.993], [9.004, 10.441, 8.674], [6.772, 8.102, 2.667], [4.994, 5.462, 9.175], [10.116, 3.694, 7.74], [7.188, 2.78, 9.841], [10.85, 7.217, 3.566], [4.783, 2.584, 1.004], [4.15, 3.391, 6.75], [4.165, 1.095, 9.167], [5.282, 5.368, 1.823], [3.0, 2.407, 3.814], [5.544, 8.574, 8.492], [5.344, 6.698, 5.478], [1.104, 9.525, 9.641], [8.583, 8.851, 5.749], [2.418, 7.718, 6.928], [1.832, 3.967, 9.617], [7.772, 7.6, 10.556], [1.002, 10.079, 4.631], [10.505, 6.904, 7.917], [4.467, 10.843, 3.389], [1.491, 4.483, 1.767], [0.07, 6.982, 0.15], [9.994, 9.934, 1.251], [10.434, 1.693, 2.826], [6.408, 1.015, 6.315], [7.495, 5.484, 7.17], [7.099, 10.957, 0.217]], "O": [[2.732, 0.348, 4.543], [4.742, 8.848, 3.111], [4.425, 7.884, 6.943], [2.579, 3.739, 5.382], [1.102, 5.609, 3.468], [3.355, 4.487, 8.394], [8.263, 0.929, 9.865], [9.178, 5.932, 3.771], [10.512, 0.401, 4.487], [1.65, 8.526, 3.388], [1.231, 2.621, 2.692], [4.466, 10.379, 8.186], [8.846, 0.48, 1.936], [7.157, 6.431, 1.19], [5.6, 2.163, 7.876], [6.735, 6.643, 8.944], [7.416, 4.243, 5.284], [9.902, 2.834, 5.88], [9.391, 8.656, 7.632], [10.749, 0.358, 7.486], [3.333, 6.676, 4.779], [5.408, 5.135, 6.961], [9.557, 5.469, 6.642], [3.181, 2.404, 10.55], [1.92, 5.64, 11.053], [5.972, 6.39, 3.548], [7.099, 9.444, 9.554], [7.497, 1.468, 4.53], [8.115, 3.809, 8.343], [6.426, 3.605, 2.358], [2.992, 1.339, 7.254], [9.269, 3.338, 3.228], [9.617, 7.067, 9.905], [1.673, 8.418, 0.237], [3.557, 1.158, 2.015], [3.735, 6.803, 1.669], [10.524, 5.236, 1.17], [7.16, 7.407, 6.218], [1.891, 0.309, 9.613], [5.154, 10.697, 5.467], [4.987, 2.508, 4.902], [4.27, 7.352, 9.838], [8.244, 0.0, 6.678], [1.085, 6.26, 6.415], [5.546, 4.251, 10.83], [10.902, 4.92, 9.293], [5.72, 1.346, 10.661], [0.624, 3.046, 0.105], [0.471, 0.159, 1.736], [6.147, 0.245, 2.201], [10.227, 7.983, 1.746], [1.209, 7.763, 8.646], [0.844, 2.822, 8.175], [7.723, 9.483, 3.947], [2.052, 9.724, 6.483], [3.607, 3.971, 2.198], [10.518, 8.644, 4.997], [8.522, 3.642, 0.195], [7.74, 9.125, 1.039], [10.273, 9.906, 10.277]]}}, "structure_relaxed_by_dft": {"cubic_cell_side_angstrom": 11.047, "positions_angstrom": {"Ga": [[3.008, 7.186, 0.017], [6.582, 3.082, 4.112], [1.937, 5.374, 5.044], [9.186, 4.38, 4.821], [3.575, 10.731, 6.422], [3.26, 7.7, 3.199], [1.276, 1.083, 7.935], [7.605, 0.121, 3.272], [10.143, 4.051, 10.758], [9.682, 1.008, 5.985]], "In": [[1.781, 1.286, 0.686], [8.44, 4.872, 1.969], [8.979, 10.424, 8.654], [6.786, 8.046, 2.673], [4.97, 5.459, 9.145], [10.106, 3.678, 7.695], [7.133, 2.776, 9.781], [10.808, 7.204, 3.561], [4.783, 2.546, 1.037], [4.126, 3.381, 6.742], [4.164, 1.087, 9.149], [5.263, 5.341, 1.799], [2.97, 2.387, 3.819], [5.583, 8.549, 8.407], [5.329, 6.683, 5.446], [1.094, 9.49, 9.59], [8.559, 8.842, 5.751], [2.411, 7.686, 6.934], [1.832, 3.947, 9.603], [7.753, 7.588, 10.522], [0.987, 10.058, 4.636], [10.473, 6.871, 7.893], [4.448, 10.789, 3.381], [1.483, 4.457, 1.762], [0.075, 6.954, 0.134], [9.97, 9.895, 1.261], [10.383, 1.702, 2.799], [6.372, 1.006, 6.317], [7.468, 5.468, 7.158], [7.117, 10.947, 0.228]], "O": [[2.717, 0.334, 4.558], [4.759, 8.797, 3.122], [4.407, 7.891, 6.887], [2.545, 3.711, 5.387], [1.08, 5.592, 3.449], [3.328, 4.493, 8.364], [8.261, 0.958, 9.833], [9.117, 5.951, 3.745], [10.451, 0.391, 4.446], [1.651, 8.518, 3.386], [1.207, 2.616, 2.71], [4.507, 10.363, 8.142], [8.804, 0.494, 1.901], [7.123, 6.407, 1.168], [5.607, 2.179, 7.885], [6.723, 6.62, 8.919], [7.382, 4.239, 5.279], [9.901, 2.838, 5.827], [9.407, 8.645, 7.617], [10.708, 0.364, 7.447], [3.322, 6.632, 4.758], [5.378, 5.127, 6.936], [9.526, 5.452, 6.601], [3.179, 2.4, 10.532], [1.919, 5.625, 11.019], [5.977, 6.329, 3.536], [7.094, 9.434, 9.521], [7.498, 1.459, 4.543], [8.106, 3.778, 8.291], [6.391, 3.565, 2.34], [3.013, 1.35, 7.229], [9.209, 3.339, 3.205], [9.579, 7.021, 9.865], [1.671, 8.419, 0.246], [3.525, 1.131, 2.022], [3.735, 6.783, 1.653], [10.483, 5.212, 1.157], [7.123, 7.417, 6.234], [1.909, 0.3, 9.582], [5.154, 10.647, 5.435], [4.965, 2.484, 4.901], [4.26, 7.363, 9.777], [8.202, 11.035, 6.668], [1.052, 6.258, 6.388], [5.516, 4.233, 10.788], [10.875, 4.904, 9.254], [5.703, 1.326, 10.64], [0.605, 3.007, 0.107], [0.473, 0.146, 1.751], [6.114, 0.269, 2.196], [10.188, 7.941, 1.732], [1.219, 7.697, 8.66], [0.855, 2.806, 8.152], [7.718, 9.447, 3.934], [2.019, 9.701, 6.521], [3.59, 3.952, 2.213], [10.48, 8.634, 4.982], [8.455, 3.644, 0.175], [7.718, 9.098, 1.045], [10.245, 9.884, 10.253]]}}, "run_times": ["r²SCAN response to a field in our DFT code, 4 runs (100 atoms): 27 to 32 s each on one H100."]}